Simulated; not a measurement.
{"material": "P2₁/c XeF₃(010) on F-43m CdSe(100)", "family": "junctions of semiconductors and insulators", "design": {"substrate": "CdSe F-43m", "film": "XeF3", "fit": 1}, "method": "One abrupt interface between two stoichiometric slabs in vacuum, at 0 K, with the film strained to the substrate. Indices are on the axes of each space group's standard setting. Each crystal was relaxed beforehand in r²SCAN+rVV10 in VASP. The learned potential PET-MAD ranked its faces and endings, and with D3 chose the arrangement, and but for magnetic metals and some other magnets set the film's thinning and inner displacements and each slab's far face, which DFT holds as they are. r²SCAN+rVV10 in our DFT code (PAW, 480 eV, dipole correction) relaxed up to 6 Å on each side of the interface, and the same atoms of each slab alone, for up to three pairs of endings. The values are those of the pair with the highest work of separation less the cost of its two cuts, which is the potential's less what the bare slabs gain in DFT. Band edges are those of the unstrained bulk crystals in HSE06, plus any spin–orbit shift from r²SCAN in VASP, lined up by the atoms' potentials in each slab's middle, and followed to the interface along any field there.", "check_against_measurements": {"summary": "The valence offsets were compared with published measurements on 103 pairs, whatever face was measured, and the conduction offsets on 40, many of them derived from measured gaps. They were 0.91 and 0.93 eV off (root mean square). Half of the valence offsets were within 0.38 eV, but 19 missed by over 1 eV, and the worst by 3.9 eV. Sorted afterwards, those with a face that is said to be made neutral by a partly filled plane, or with a warning of a field, did no better than predicting no change, and those with a gap of over 6 eV were about 1.2 eV off. The work and the dipole are unchecked. About a fifth of the library was added after this comparison: most of its magnets, ordered alloys and semimetals, every crystal of over 24 atoms, and those with Pr, Nd or a noble gas.", "properties": {"valence offset": {"bar": "missed, with a mean error in a change of 0.92 eV, against a bar of 0.35 and 1.76 for predicting no change", "least_change_taken_as_resolved": "0.95 eV"}, "conduction offset": {"bar": "missed, with a mean error in a change of 0.70 eV, against a bar of 0.35 and 1.42 for predicting no change", "least_change_taken_as_resolved": "0.95 eV"}}}, "known_limit": "Our DFT code often warns that a k-mesh, which is shifted off Γ, lacks the crystal's symmetry. For 107 bulk crystals with that warning, the HSE06 gaps were within 0.1 eV of VASP's. Its effect on the slabs is untested.", "warnings": ["Nothing tests how far the two crystals would react in time, or whether this interface could be grown. Other faces, endings or oxygen contents can give very different values."], "caution": "Some of these results are doubtful; see the notes after them.", "substrate": {"formula": "CdSe", "space_group": "F-43m", "lattice_lengths_A": [6.111, 6.111, 6.111], "face": "(100)", "cells_in_the_ending": 2, "outer_planes_before_relaxing": "Se, Cd₂ at 1.5 Å", "on_the_relaxed_bare_face": "each element's outermost atom lies at a depth of 0.0 Å for Se and 1.9 Å for Cd", "hse06_gap_eV": 1.39, "r2scan_rvv10_gap_without_spin_orbit_coupling_eV": 1.01, "spin_orbit_coupling_included": true, "bare_ionisation_energy_eV": 7.13, "bare_electron_affinity_eV": 5.74}, "film": {"formula": "XeF3", "space_group": "P2_1/c", "lattice_lengths_A": [6.26, 7.213, 6.157], "face": "(010)", "cells_in_the_ending": 1, "outer_planes_before_relaxing": "F, F₂ at 0.7 Å, Xe₂ at 1.4 Å, F₂ at 2.1 Å", "on_the_relaxed_bare_face": "each element's outermost atom lies at a depth of 0.0 Å for F and 1.3 Å for Xe", "note": "The lattice lengths are the unstrained crystal's, and the bare levels the strained film's.", "hse06_gap_eV": 4.23, "r2scan_rvv10_gap_without_spin_orbit_coupling_eV": 3.42, "spin_orbit_coupling_included": true, "bare_ionisation_energy_eV": 9.0, "bare_electron_affinity_eV": 4.77}, "fit": "1 cell of XeF₃(010) on 2 of CdSe(100), with [100] along [001], in 37.3 Å² and 72 atoms; the film is strained by +0.7% and −3.7% in the plane and +1.3% along its normal", "values": {"valence_offset_eV": -2.76, "conduction_offset_eV": 0.08, "work_of_separation_J_per_m2": 1.62, "shortest_distance_across_A": 1.82, "interface_dipole_eV": -0.89, "alignment": "between types I and II, as the two conduction edges are nearly level"}, "standard_errors": {}, "definitions": {"valence_offset_eV": "The film's valence edge less the substrate's.", "conduction_offset_eV": "The film's conduction edge less the substrate's.", "work_of_separation_J_per_m2": "The energy to part the interface into two relaxed slabs, with the film still strained.", "shortest_distance_across_A": "The shortest distance between an atom of the substrate and one of the film.", "interface_dipole_eV": "How far joining raises the film's levels against the substrate's, from where a common vacuum level puts them."}, "search": ["the learned potential PET-MAD, with D3's dispersion, relaxed 32 placings of 2 pairs of endings, and has a work of separation of 1.82 J/m² for this one", "CdSe(100) is made neutral by a partly filled outer plane, and ends, before relaxing and in 2 cells of its face, in Se, Cd₂ at 1.5 Å", "XeF₃ ends, before relaxing and in one cell of its face, in F, F₂ at 0.7 Å, Xe₂ at 1.4 Å, F₂ at 2.1 Å"], "other_endings": ["in the same DFT with CdSe ending in Cd, Se₂ at 1.5 Å, which ranks 0.92 J/m² behind: valence offset −3.48 eV, conduction offset −0.64 eV, dipole −0.30 eV and work of separation 0.41 J/m², with a bare ionisation energy of 5.83 eV for CdSe and F–Cd nearest across (its joined cell's furthest atom, of Cd, moved 1.19 Å; less sure, for a rearranged bare slab)"], "bonding": "shortest distance across 1.82 Å (F–Se, the film's atom first); contacts within 1.17 times their covalent radii and 0.7 Å of both atoms' shortest: F–Se 2.7 per nm² at 1.82 Å, F–Cd 10.7 per nm² at 2.23–2.34 Å", "structure": {"cell_A": [[4.321, 4.321, 0.0], [-4.321, 4.321, 0.0], [0.0, 0.0, 57.6]], "symbols": "Se Cd Cd Se Se Cd Cd Se Se Cd Cd Se Se Cd Cd Se Se Cd Cd Se Se Cd Cd Se Se Cd Cd Se Se Cd Cd Se F F F Xe Xe F F F F F F Xe Xe F F F F F F Xe Xe F F F F F F Xe Xe F F F F F F Xe Xe F F F", "substrate_atoms": 32, "positions_from_the_learned_potential_A": [[2.14, 4.31, 7.26], [2.16, 2.68, 9.15], [2.16, 5.97, 9.14], [-0.01, 2.16, 10.6], [-0.0, 6.48, 10.59], [-4.3, 4.32, 12.14], [-0.02, 4.33, 12.14], [2.16, 4.32, 13.66], [-2.16, 4.32, 13.66], [2.16, 2.16, 15.19], [-2.16, 2.16, 15.19], [-0.0, 2.16, 16.72], [0.0, 6.48, 16.72], [-4.32, 4.32, 18.25], [0.0, 4.32, 18.25], [2.16, 4.32, 19.77], [-2.16, 4.32, 19.77], [-2.16, 6.48, 21.3], [-2.16, 2.16, 21.3], [0.0, 2.16, 22.83], [0.0, 6.48, 22.83], [-4.32, 4.32, 24.36], [0.0, 4.32, 24.36], [2.16, 4.32, 25.88], [-2.16, 4.32, 25.88], [2.16, 2.19, 27.45], [2.16, 6.48, 27.42], [-0.01, 2.04, 28.94], [0.01, 6.34, 28.94], [-3.91, 4.05, 30.58], [-0.48, 4.09, 30.55], [-2.25, 5.98, 31.57], [0.02, 1.31, 50.34], [-1.42, 6.1, 49.81], [1.32, 5.99, 49.71], [-0.03, 7.2, 48.94], [0.04, 2.84, 49.01], [2.99, 4.16, 48.18], [-2.9, 3.94, 48.12], [0.05, 4.37, 47.68], [-2.11, 6.46, 46.64], [-0.75, 1.84, 46.04], [0.83, 6.32, 45.95], [2.16, 5.03, 45.24], [-2.15, 5.01, 45.23], [3.5, 3.75, 44.55], [0.74, 3.92, 44.44], [-2.21, 3.55, 43.81], [-0.04, 1.42, 42.89], [-1.38, 6.08, 42.27], [1.36, 5.91, 42.14], [0.03, 7.23, 41.51], [0.02, 2.9, 41.52], [3.0, 4.2, 40.87], [-2.88, 4.06, 40.78], [0.06, 4.39, 40.14], [-2.11, 6.53, 39.25], [-0.76, 1.91, 38.62], [0.82, 6.36, 38.52], [2.15, 5.05, 37.88], [-2.12, 5.12, 37.81], [3.53, 3.79, 37.2], [0.82, 3.79, 37.1], [-2.14, 3.72, 36.31], [-0.58, 1.56, 35.41], [-2.19, 5.34, 33.28], [0.53, 5.88, 35.44], [0.07, 7.3, 34.14], [-0.14, 2.99, 34.1], [3.82, 4.36, 32.64], [-2.17, 2.87, 31.36], [0.41, 4.39, 32.62]], "relaxed_positions_A": [[2.14, 4.31, 7.26], [2.16, 2.68, 9.15], [2.16, 5.97, 9.14], [-0.01, 2.16, 10.6], [-0.0, 6.48, 10.59], [-4.3, 4.32, 12.14], [-0.02, 4.33, 12.14], [2.16, 4.32, 13.66], [-2.16, 4.32, 13.66], [2.16, 2.16, 15.19], [-2.16, 2.16, 15.19], [0.0, 2.16, 16.72], [0.0, 6.48, 16.72], [-4.32, 4.32, 18.25], [0.0, 4.32, 18.25], [2.16, 4.32, 19.77], [-2.16, 4.32, 19.77], [-2.16, 6.48, 21.3], [-2.16, 2.16, 21.3], [0.0, 2.16, 22.83], [0.0, 6.48, 22.83], [-4.32, 4.32, 24.36], [0.0, 4.32, 24.36], [2.16, 4.32, 25.88], [-2.16, 4.32, 25.88], [2.16, 2.18, 27.41], [2.16, 6.47, 27.4], [-0.0, 2.05, 28.95], [-0.0, 6.36, 28.94], [-3.89, 4.14, 30.5], [-0.49, 4.16, 30.49], [-2.22, 6.03, 31.67], [0.01, 1.31, 50.28], [-1.44, 6.1, 49.75], [1.31, 5.99, 49.66], [-0.04, 7.2, 48.88], [0.02, 2.84, 48.96], [2.97, 4.17, 48.12], [-2.92, 3.95, 48.06], [0.04, 4.37, 47.63], [-2.13, 6.46, 46.58], [-0.77, 1.84, 45.98], [0.82, 6.33, 45.9], [2.14, 5.04, 45.19], [-2.17, 5.01, 45.17], [3.48, 3.75, 44.5], [0.72, 3.92, 44.39], [-2.22, 3.56, 43.75], [-0.05, 1.42, 42.84], [-1.4, 6.08, 42.22], [1.34, 5.91, 42.08], [0.01, 7.23, 41.46], [0.0, 2.91, 41.46], [2.99, 4.2, 40.82], [-2.89, 4.07, 40.73], [0.05, 4.39, 40.09], [-2.12, 6.53, 39.19], [-0.78, 1.91, 38.57], [0.8, 6.36, 38.46], [2.14, 5.06, 37.84], [-2.13, 5.11, 37.78], [3.52, 3.82, 37.22], [0.81, 3.81, 37.12], [-2.16, 3.67, 36.36], [-0.5, 1.57, 35.43], [-2.19, 5.27, 33.33], [0.46, 5.89, 35.43], [0.05, 7.3, 34.08], [-0.11, 2.98, 34.07], [3.86, 4.38, 32.65], [-2.18, 2.98, 31.35], [0.39, 4.39, 32.64]], "largest_force_eV_per_A": 0.036}, "notes_on_the_results": {"warnings": ["CdSe's bare levels, and so the dipole, are those of its partly filled plane, and may be far from a real surface's. So may the line-up, where the crystals hardly bond.", "The joined cell has rearranged, moving an atom of Se in CdSe by 1.7 Å and an atom of F in XeF₃ by 2.5 Å, and another search could end elsewhere.", "The crystals have begun to react or mix, and the values include that. These atoms have lost at least half of their shortest bonds to their own crystal, and are bonded to the other: 1 F of XeF₃ (from Xe to Se) and 1 F of XeF₃ (from Xe to Cd).", "XeF₃ relaxed to a volume 11% under that of the measured structure from which it started.", "This crystal is an adduct of XeF₂ and XeF₄ molecules, and has no trivalent xenon."]}, "run_times": ["structure search with the learned potential PET-MAD and D3 (72 atoms): 208 s on 16 vCPUs (Intel Xeon).", "r²SCAN+rVV10 potentials and edges of a bulk crystal in our DFT code, 2 runs (2 to 16 atoms): 6 to 9 s each on 16 vCPUs (AMD EPYC, Intel Xeon).", "HSE06 band edges of a bulk crystal in our DFT code, 2 runs (2 to 16 atoms): 10 to 11 s each on 16 vCPUs (AMD EPYC, Intel Xeon).", "r²SCAN+rVV10 relaxation of a slab in our DFT code, 5 runs (32 to 72 atoms): 58 to 432 s each on 16 vCPUs (AMD EPYC, Intel Xeon).", "r²SCAN+rVV10 single point of a slab in our DFT code, 5 runs (32 to 72 atoms): 30 to 156 s each on 16 vCPUs (Intel Xeon)."]}